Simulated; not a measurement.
{"formula": "CdV2O6", "space_group": "C2/m", "property": "point defect", "of": {"defect": "interstitial V"}, "method": {"name": "DD-RSH-CAM supercell at one k-point, with the atoms held where r²SCAN left them after a search in PBEsol, and corrected for its size", "program": "VASP 6.6.1, with our DFT code for the band gap and the permittivities, and pydefect 0.10.1 for the correction"}, "notes": ["Charges from +5 to −1 were calculated, in a supercell of 72 atoms whose images lie 9.9 Å apart. There, at one mean-value k-point, away from Γ, VASP relaxed 33 defect structures with PBEsol, and then, with r²SCAN, the best at each charge that the defect held. A relaxation stops, often at its first step in the second functional, once it is predicted to gain under 4 meV more in the first or 8 meV in the second, and that gain is counted. One that runs out of steps may have up to 50 meV left. The size correction (after Kumagai and Oba) uses a static permittivity of 9 to 27 by axis.", "Only its likeliest places were calculated, so a lower one may have been missed. Only the nearest neighbours are listed, so longer bonds may be left out.", "The remaining notes are on the crystal's structure and ground state.", "In our tests on thirteen oxides of pentavalent V, the gap in r²SCAN was from 13% narrower than the measured one to 30% wider, and more often wider."], "caution": "Some of these results are doubtful; see the notes after them.", "values": {"host_band_gap_eV": 4.69, "stable_charges": null, "transition_levels": [{"charges": "+5/+4", "above_valence_band_eV": null, "below_conduction_band_eV": null}, {"charges": "+4/+1", "above_valence_band_eV": null, "below_conduction_band_eV": null}]}, "structure": {"cell": {"a": 9.403, "b": 3.538, "c": 6.979, "beta": 112.48}, "sites": [["Cd", "2a", 0, 0, 0], ["V", "4i", 0.1863, 0, 0.6398], ["O", "4i", 0.0298, 0, 0.6976], ["O", "4i", 0.3051, 0, 0.4361], ["O", "4i", 0.3338, 0, 0.8706]], "relaxed_in": "r²SCAN", "starting_structure": "a measured one from the Crystallography Open Database"}, "ground_state": {"method": "r²SCAN", "program": "our DFT code", "energy_above_hull_meV_per_atom": 0, "magnetic_order": "none"}, "notes_on_the_results": {"notes": ["VASP then ran DD-RSH-CAM on seven of the defect's structures and on the perfect cell, with the atoms held. Those are the states that were stable in r²SCAN or might become so, with any other spin that lay lowest in PBEsol but that neither of the two could hold, and the hybrid hasn't tested any other charge. The valence-band top is the perfect cell's highest level, moved by r²SCAN's step from its k-point to the true top, and the gap of 4.7 eV is DD-RSH-CAM's by our DFT code. DD-RSH-CAM's share of exact exchange falls from 100% at short range to 19% at long range, which is the inverse of the crystal's electronic permittivity, and is half way between at 0.3 Å. Where a band edge is made of d levels whose shell isn't full, DD-RSH-CAM's gap can be far too wide: by 1 to 3 eV in the monoxides from MnO to NiO (Liu et al., 2020, J. Phys.: Condens. Matter 32, 015502). In our tests it is 0.7 eV too wide in TiO₂, whose shell is empty, and in LiCoO₂, whose cobalt has no moment, it is 6.5 eV where HSE06 gives 4.2.", "A charge of −1 isn't counted, since its last carriers may belong to the host, and stay near the defect only in so small a cell. But it may be a real state of the defect.", "As the Fermi level rises through the gap, the defect's charge seems to go from +5 to +4, then +1, then −1. (+5/+4) isn't settled, and came out 1.49 eV above the valence-band top and 3.20 eV below the conduction-band bottom. (+4/+1) isn't settled, and came out 1.70 eV above the valence-band top and 2.98 eV below the conduction-band bottom. It takes more than one electron at once (negative U), and there the charge +3 lies 1.66 eV higher and +2 lies 0.67 eV higher. (+1/−1) isn't settled, and came out 2.77 eV above the valence-band top and 1.92 eV below the conduction-band bottom. It takes more than one electron at once (negative U), and there the charge 0 lies 0.63 eV higher.", "Counting from the valence-band top, the study from r²SCAN's energies, in HSE06's gap of 3.7 eV, has (+5/+4) at 1.59 eV; (+4/+3) at 1.98 eV; (+3/+2) at 2.12 eV; (+2/+1) at 2.98 eV; (+1/0) not settled. That puts (+5/+4) 2.10 eV, (+4/+3) 1.71 eV, (+3/+2) 1.57 eV and (+2/+1) 0.71 eV below HSE06's conduction-band bottom.", "At a charge of +4, with one unpaired electron and 81% of the atoms' spin on one V, it has 5 O at 1.67 to 2.01 Å, and one O atom has moved 0.8 Å towards it. At a charge of +1, with four unpaired electrons and 92% of the atoms' spin on four V, it has 6 O at 1.84 to 2.12 Å. At a charge of +5, it has 4 O at 1.66 to 1.86 Å, and one O atom has moved 0.8 Å towards it. At a charge of −1, with two unpaired electrons and 93% of the atoms' spin on six V, it has 6 O at 1.81 to 2.14 Å.", "At a charge of +5, DD-RSH-CAM leaves a force of 3.4 eV/Å, net of any in the perfect cell, on an atom, so that state might gain up to some tenths of an eV by relaxing.", "Where V has a partly filled d or f shell, its levels are less sure, since its structures and spins come from semilocal functionals, and a hybrid too can misplace such a shell. At a charge of −1 the host's own atoms have taken moments in the hybrid, which the runs without spin lack. That can make it far too stable, so these levels and energies can't be trusted. At a charge of +5 the correction for the cell's size is 2.8 eV. It takes the charge as a point, and hasn't been tested here at so high a charge, so what rests on that state is less sure than usual.", "In r²SCAN another spin lay about as low at a charge of +3 and +2. The hybrid may not have been run with that spin, so such a charge may be more stable than it seems here.", "Another form of this crystal is 1 meV per atom lower, so this one may be unstable to a distortion that this supercell can't hold."], "on_the_method": {"known_error": "This sort of defect wasn't checked systematically, but donors' levels deeper than 0.1 eV were 0.4 eV from measured ones on average, and anion vacancies' 0.2 eV."}}, "run_times": {"this_property": ["Our DFT code, r²SCAN DFPT permittivity and Born charges with their ground state (9 atoms, 144 k-points, further k-points of its own for the field's response): 10 s on 16 vCPUs (AMD EPYC).", "Our DFT code, RPA@r²SCAN dielectric matrix at one q-point with its ground state (9 atoms, 9 k-points, 963 empty bands, 150 eV screening cutoff): 12 s on 16 vCPUs (Intel Xeon).", "Our DFT code, DD-RSH-CAM single point (9 atoms, 100 k-points): 43 s on 16 vCPUs (AMD EPYC).", "Our DFT code, DD-RSH-CAM's screened stand-in single point with band energies (9 atoms, 100 k-points, bands at 6 k-points): 46 s on 16 vCPUs (AMD EPYC).", "Our DFT code, r²SCAN single point (9 atoms, 100 k-points): 6 s on 4 vCPUs (Intel Xeon 6975P-C).", "Our DFT code, HSE06 single point with band energies (9 atoms, 100 k-points, bands at 6 k-points): 36 s on 16 vCPUs (AMD EPYC).", "Our DFT code, r²SCAN single point with band energies (9 atoms, 225 k-points, bands at 4 k-points): 15 s on 4 vCPUs (Intel Xeon Platinum 8259CL).", "Our DFT code, r²SCAN DFPT Γ-point phonons, permittivity and Born charges with their ground state (9 atoms, 144 k-points, further k-points of its own for the field's response): 14 s on 16 vCPUs (AMD EPYC).", "pydefect, finite-size charge corrections, 44 runs: 2 to 3 s each on 4 vCPUs, summing to 98 s.", "Its runs, timed or not, include those on the perfect crystal, and the semilocal search for the defect's structures."]}}